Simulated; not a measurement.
{"formula": "YPd3In2", "space_group": "P-3m1", "property": "relaxed structure and formation energy", "method": {"name": "r²SCAN", "program": "dft", "known_error": "On alloys and other crystals with few anions or none in our tests, it missed measured formation enthalpies by 0.05 eV per atom and volumes by 1.5% on average. Its competing phases and elements may have used any of our builds. Put on one zero, their energies agreed within 0.13 meV per atom in nine of ten, but about one magnetic run in fifty ended in another state."}, "notes": ["A learned potential took the relaxation's first steps, and DFT finished it. No distortion of lower symmetry was looked for, except any that an order of spins or orbitals brings, so the crystal may be unstable against one.", "The hull is built from a list of measured and predicted phases of these elements, in the same method. Most of those were relaxed by a learned potential and then loosely by DFT, which in a few left the potential's cell as it was.", "In our tests the cohesive energies of 22 transition metals missed by 0.4 eV per atom on average, and a compound carries its elements' errors in proportion.", "The states at the Fermi level are averaged over about 0.1 eV.", "A label such as Pd1 counts that element's sites, in the structure's order.", "The formation energy is relative to hcp Y (ferromagnetic in r²SCAN, unlike the real metal; the moments lower that metal by about 40 meV per Y atom), fcc Pd (ferromagnetic in r²SCAN, unlike the real metal; the moments lower that metal by about 10 meV per Pd atom) and tetragonal In."], "structure": {"cell": {"a": 4.718, "c": 11.618}, "sites": [["Y", "2d", "1/3", "2/3", 0.1701], ["Pd", "2c", 0, 0, 0.2665], ["Pd", "2d", "1/3", "2/3", 0.4246], ["Pd", "2d", "1/3", "2/3", 0.9181], ["In", "1a", 0, 0, 0], ["In", "1b", 0, 0, 0.5], ["In", "2d", "1/3", "2/3", 0.6671]], "relaxed_in": "r²SCAN", "before_relaxation": {"source": "a calculated one from the Alexandria database", "space_group": "P-3m1", "cell": {"a": 4.773, "c": 11.63}, "sites": [["Y", "2d", "1/3", "2/3", 0.1702], ["Pd", "2c", 0, 0, 0.2619], ["Pd", "2d", "1/3", "2/3", 0.426], ["Pd", "2d", "1/3", "2/3", 0.9155], ["In", "1a", 0, 0, 0], ["In", "1b", 0, 0, 0.5], ["In", "2d", "1/3", "2/3", 0.6679]]}}, "values": {"formation_energy_eV_per_atom": -0.768, "energy_above_hull_meV_per_atom": 23, "cohesive_energy_eV_per_atom": 4.3, "band_gap_eV": 0.0, "states_at_fermi_level_per_eV_per_atom": 0.41, "unenhanced_sommerfeld_coefficient_mJ_per_K2_per_mol_of_atoms": 0.98, "density_g_per_cm3": 9.46, "volume_Å3_per_atom": 18.66, "magnetic_order": "none", "dimensions_of_bonding": 3, "is_polar": false, "nearest_neighbours_Å": {"Pd–In": 2.71, "Y–Pd": 2.91}, "neighbours": {"Y": "8 Pd at 2.91 to 2.96 Å and 6 In (3 at 3.32 and 3 at 3.37 Å)", "Pd1": "5 In (1 at 2.71, 3 at 2.83 and 1 at 3.10 Å), 3 Y at 2.95 Å and 3 Pd at 3.29 Å", "Pd2": "7 In (1 at 2.82, 3 at 2.86 and 3 at 2.93 Å), 1 Y at 2.96 Å and 6 Pd (3 at 3.24 and 3 at 3.29 Å)", "Pd3": "4 In (3 at 2.89 and 1 at 2.92 Å), 4 Y (3 at 2.91 and 1 at 2.93 Å) and 3 Pd at 3.32 Å", "In1": "8 Pd (6 at 2.89 and 2 at 3.10 Å) and 6 Y at 3.37 Å", "In2": "8 Pd (2 at 2.71 and 6 at 2.86 Å) [cube]", "In3": "8 Pd at 2.82 to 2.93 Å and 3 Y at 3.32 Å"}, "shortest_distances_of_other_pairs_Å": {"In–In": 3.35}, "lowest_mixture_of_other_formulas": [{"formula": "YPd2In", "space_group": "P6_3/mmc", "share_of_atoms": 0.667, "formation_energy_eV_per_atom": -0.876, "structure_is_by_analogy": true}, {"formula": "Pd13In9", "space_group": "P-3m1", "share_of_atoms": 0.175, "formation_energy_eV_per_atom": -0.588, "structure_is_by_analogy": true}, {"formula": "Pd2In3", "space_group": "P-3m1", "share_of_atoms": 0.159, "formation_energy_eV_per_atom": -0.556, "structure_is_from": "the Materials Project"}], "energy_above_that_mixture_meV_per_atom": 7}, "notes_on_the_results": {"notes": ["The crystal lies 23 meV per atom above another structure of this formula, one built by analogy with a form of CePd₃In₂, in space group Pnma. That structure has a formation energy of −0.791 eV per atom and 19.1 Å³ per atom, and is listed with 24 atoms in its primitive cell. On its own mesh of k-points, that structure's gap is zero in r²SCAN.", "No lower state came from starting with parallel spins."]}, "run_times": {"relaxation_and_ground_state": ["The learned potential PET-MAD, first guess at the structure, which DFT may not use (12 atoms): 10 s on 4 vCPUs (Intel Xeon).", "r²SCAN single point, 5 runs (12 atoms): from 5 s (144 k-points, light settings) to 17 s (540 k-points) on 4 vCPUs (AMD EPYC), summing to 51 s.", "r²SCAN relaxation (12 atoms, 243 k-points, 5 steps): 7 s on 16 vCPUs (AMD EPYC).", "r²SCAN single point with band energies (12 atoms, 243 k-points, bands at 139 k-points): 16 s on 16 vCPUs (Intel Xeon).", "Together these used 10 vCPU-minutes."]}}